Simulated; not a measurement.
{"formula": "CoSe", "space_group": "Pmmn", "property": "magnetic ordering temperature, exchange couplings and magnons", "method": {"name": "r²SCAN linear response, with a classical Monte Carlo", "program": "The DFT code and UppASD 6.0.2"}, "notes": ["The spins are turned slightly, with all the electrons free to relax, and the energy is mapped on E = −Σ J e·e over pairs of unit vectors, so a positive J favours parallel spins.", "The model leaves out anisotropy, which can hold a collinear order against a small gain.", "The Curie–Weiss temperature is much rougher than an ordering temperature, and can have the wrong sign where couplings compete.", "A coupling's neighbours are the number of such pairs that an atom of its first site has, on average.", "The remaining notes are on the crystal's structure and ground state.", "Without a U, r²SCAN+rVV10 can turn an insulating sulfide or selenide with moments into a metal, as r²SCAN did GaV₄S₈ in our tests, though most such metals had no gap in HSE06 either.", "r²SCAN+rVV10 can give a metal moments that are too large, or that the real one lacks, and can choose the wrong order.", "r²SCAN puts the magnetic metals Cr, Fe and Co too low in energy beside many of their compounds, so this crystal's energy above the hull may be too high."], "caution": "Some of these results are doubtful; see the notes after them.", "values": {"neel_temperature_K": null, "mean_field_temperature_K": null, "curie_weiss_temperature_K": -236, "model_keeps_the_order": false, "magnon_bandwidth_meV": null, "mean_spins_with_what_they_induce_μB": {"Co": 2.02}, "chief_couplings": [{"pair": "Co–Co", "distance_Å": 2.66, "neighbours": 2, "spins": "opposed", "J_meV": -46.5}, {"pair": "Co–Co", "distance_Å": 2.66, "neighbours": 2, "spins": "parallel", "J_meV": 23.1}, {"pair": "Co–Co", "distance_Å": 3.66, "neighbours": 2, "spins": "opposed", "J_meV": -25.0}, {"pair": "Co–Co", "distance_Å": 3.84, "neighbours": 2, "spins": "opposed", "J_meV": 7.4}, {"pair": "Co–Co", "distance_Å": 5.31, "neighbours": 2, "spins": "parallel", "J_meV": 4.3}, {"pair": "Co–Co", "distance_Å": 5.31, "neighbours": 2, "spins": "parallel", "J_meV": -1.3}, {"pair": "Co–Co", "distance_Å": 5.82, "neighbours": 2, "spins": "opposed", "J_meV": 3.4}, {"pair": "Co–Co", "distance_Å": 5.82, "neighbours": 2, "spins": "parallel", "J_meV": 2.4}, {"pair": "Co–Co", "distance_Å": 5.88, "neighbours": 4, "spins": "half opposed", "J_meV": 1.2}]}, "structure": {"origin_choice": 2, "cell": {"a": 3.663, "b": 3.839, "c": 5.425}, "sites": [["Co", "2a", 0.25, 0.25, 0.0166], ["Se", "2b", 0.25, 0.75, 0.2646]], "relaxed_in": "r²SCAN+rVV10", "starting_structure": "a calculated one from the Alexandria database"}, "ground_state": {"method": "r²SCAN+rVV10", "program": "dft", "energy_above_hull_meV_per_atom": 101, "magnetic_order": "antiferromagnetic"}, "notes_on_the_results": {"notes": ["In this calculation it is a metal.", "All of one atom's couplings add up to: Co +184 meV. In such a sum each counts as positive where it favours this order. The model fades them out between 12 and 24 Å, and each sum is of the faded ones, though the chief couplings are given whole. Pairs that the crystal's symmetry relates have different couplings in this order, which no Heisenberg model on a rigid lattice would give. One cause may be that the order strains the cell, so that the pairs' lengths differ from those listed by up to 0.05 Å. The couplings are therefore averaged for all but the magnons, and then add up to: Co +50.9 meV. In the model, parallel spins lie 56 meV per spin above this order, with the structure held.", "Cooled in UppASD, the model ends in a spiral or canted state, 16 meV per spin below this order. That gain is 38.2% of the cooled state's energy. In that state the Co–Co pairs at 2.66 Å that are parallel in this order have a mean cosine of −0.50, and the Co–Co pairs at 3.84 Å that are opposed in this order have a mean cosine of +1.00.", "In a classical Monte Carlo (UppASD) the cooled state orders at 187 K, against 318 K in mean field. Since that state isn't the collinear order that was calculated, neither of its temperatures is given as a value. Couplings from small turns may not hold so far from the calculated order, so they suggest only that turning some spins would lower it.", "The response is on a k-mesh of 720 points, with a smearing of 0.1 eV.", "A metal's distant couplings converge slowly. In our test on 142 metals of up to 16 atoms, by the force theorem, a k-mesh 1.5 times as fine, with the couplings faded out by 36 Å, changed the mean-field temperature by a median 1%. It changed those stiffnesses and magnon speeds that we would give as values by a median 3%, and one in ten by over 14%, and it reversed the order's stability against small turns in 9 of the metals.", "The remaining notes are on the crystal's structure and ground state.", "The crystal's relaxation began in space group P2_1/m with 4 atoms in the primitive cell, and ended within 0.03 Å of the higher symmetry of space group Pmmn.", "Another structure of this formula, one built by analogy with a form of MnSe, in space group F-43m, lies 69 meV per atom below the crystal.", "Another structure of this formula, one from the Materials Project in space group P6_3/mmc, lies 35 meV per atom below the crystal.", "In its magnetic order, a distortion strains the crystal by up to 1.0%, which is averaged out in the structure that is given."]}, "run_times": {"this_property": ["r²SCAN single point (8 atoms, 100 k-points, spin-polarised, light settings): 23 s on 4 vCPUs (Intel Xeon).", "r²SCAN single point with exchange couplings (8 atoms, 720 k-points, spin-polarised): 18 min on 16 vCPUs (Intel Xeon).", "UppASD, classical Heisenberg Monte Carlo temperature scan with the model's ground state and spin waves (4 spins and 3,032 couplings per cell, supercells of some thousands of spins): 8.8 min on 4 vCPUs (Intel Xeon).", "Together these used 5.5 vCPU-hours."]}}